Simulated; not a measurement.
{"formula": "Ba2LuUO6", "space_group": "Fm-3m", "property": "effective masses", "method": {"name": "r²SCAN+U without spin–orbit coupling or phonons, as the bare bands' conductivity masses, averaged over each edge's carriers at 300 K", "program": "The DFT code and BoltzTraP2 26.3.1"}, "notes": ["The distance to the next band is the least at one k-point, among the states within 0.1 eV of the edge.", "The masses are averaged over magnetic domains.", "r²SCAN puts lutetium's filled 4f level too high, so it may form the valence top here or mix into it, where a real crystal's doesn't.", "The moments are held in their order, which a real crystal may have lost at 300 K. Another order, even of nearly the same energy, can halve or double a heavy mass.", "Values are capped at 50 mₑ. A heavier mass is only rough, and the interpolation's noise can make it far too light.", "These masses can depend strongly on the U, and with the same U two codes differed by a quarter in one of our tests. Real carriers in such a crystal may hop as small polarons, which are left out.", "In reality an actinide's 5f bands are much changed by spin–orbit coupling and by correlation, which are left out, so the figures for any edge that is made of them are only a rough guide.", "The remaining notes are on the crystal's structure and ground state.", "The ground state's moments on uranium are the spins alone, without the orbital moments that spin–orbit coupling brings. The real moments on uranium, and their order, may be quite different, or they may vanish.", "In our tests on UO₂, CeO₂ and CeF₃, the gap in r²SCAN+U was about 1 to 3 eV too narrow (against the measured gaps in Chen and Kaltsoyannis, J. Phys. Chem. C 126, 11426, 2022; Lukens et al., Chemical Science, 2023; and Itoh et al., Journal of Luminescence, 2009).", "With spin–orbit coupling a gap in r²SCAN+U is usually too narrow, so it needn't be nearer the real one than the gap without.", "r²SCAN+U can choose the wrong magnetic order, or give one to a crystal that really has none."], "caution": "Some of these results are doubtful; see the notes after them.", "structure": {"cell": {"a": 8.672}, "sites": [["Ba", "8c", 0.25, 0.25, 0.25], ["Lu", "4a", 0, 0, 0], ["U", "4b", 0.5, 0.5, 0.5], ["O", "24e", 0.2526, 0, 0]], "relaxed_in": "r²SCAN+U (U = 1 eV on uranium)", "starting_structure": "a calculated one from the Materials Project"}, "values": {"electron_mass_mₑ": 4.6, "electron_density_of_states_mass_mₑ": 13, "effective_density_of_conduction_states_at_300_K_per_cm3": 1.2e+21, "distance_to_the_next_conduction_band_of_its_spin_eV": 0.0, "hole_mass_mₑ": "over 50", "hole_density_of_states_mass_mₑ": 35, "effective_density_of_valence_states_at_300_K_per_cm3": 5.2e+21, "distance_to_the_next_valence_band_of_its_spin_eV": 1.09}, "ground_state": {"method": "r²SCAN+U", "program": "dft", "energy_above_hull_meV_per_atom": 16, "magnetic_order": "antiferromagnetic"}, "notes_on_the_results": {"notes": ["Two bands of one spin meet at the conduction bottom, to within 5 meV.", "Holes: 1700 mₑ in all directions. Their density-of-states mass, with all bands and valleys, is 35.2 mₑ. At the edge's own wavevector, the next band of its spin lies 1.14 eV lower. Among the states within 0.1 eV of the edge, that vertical distance falls to about 1.09 eV.", "The magnetic cell is twice as large as the crystal's primitive cell. That folds the bands, so the next band can be the same one, brought from another wavevector.", "The remaining notes are on the crystal's structure and ground state.", "The crystal lies 16 meV per atom above another structure of this formula, one from our own calculations in space group P2_1/c."], "on_the_method": {"known_error": "We have no test on magnets or on bands as narrow as its electrons' and holes', whose masses depend strongly on the functional and the U, and whose real carriers often hop as small polarons."}}, "run_times": {"this_property": ["r²SCAN+U single point with band energies, 6 runs (20 atoms, 108 k-points, spin-polarised): from 22 s (bands at 1 k-point) to 3.2 min (bands at 320 k-points) on 16 vCPUs (AMD EPYC), summing to 6.9 min.", "BoltzTraP2, band interpolation and Boltzmann transport (20 atoms, 20 bands, 211 irreducible k-points): 8 s on 4 vCPUs (Intel Xeon).", "Together these used 1.9 vCPU-hours."]}}